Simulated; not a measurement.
{"formula": "Ti4MnIn3", "space_group": "P4/mmm", "property": "relaxed structure and formation energy", "method": {"name": "r²SCAN", "program": "dft", "known_error": "On magnetic metals in our tests, it missed measured formation enthalpies by 0.08 eV per atom and volumes by 2% on average. Its competing phases and elements may have used any of our builds. Put on one zero, their energies agreed within 0.13 meV per atom in nine of ten, but about one magnetic run in fifty ended in another state."}, "notes": ["A learned potential took the relaxation's first steps, and DFT finished it. No distortion of lower symmetry was looked for, except any that an order of spins or orbitals brings, so the crystal may be unstable against one.", "The hull is built from a list of measured and predicted phases of these elements, in the same method. Most of those were relaxed by a learned potential and then loosely by DFT, which in a few left the potential's cell as it was.", "In our tests the cohesive energies of 22 transition metals missed by 0.4 eV per atom on average, and a compound carries its elements' errors in proportion.", "The states at the Fermi level are averaged over about 0.1 eV.", "A label such as Ti1 counts that element's sites, in the structure's order.", "Our list of phases has no other structure of this formula, so none was compared.", "r²SCAN can give a metal moments that are too large, or that the real one lacks, and can choose the wrong order."], "values": {"formation_energy_eV_per_atom": -0.214, "energy_above_hull_meV_per_atom": 49, "cohesive_energy_eV_per_atom": 3.86, "band_gap_eV": 0.0, "states_at_fermi_level_per_eV_per_atom": 0.6, "unenhanced_sommerfeld_coefficient_mJ_per_K2_per_mol_of_atoms": 1.42, "density_g_per_cm3": 6.97, "volume_Å3_per_atom": 17.6, "magnetic_order": "antiferromagnetic", "kind_of_order_is_decided_in_this_method": true, "net_moment_μB_per_formula_unit": 0.0, "dimensions_of_bonding": 3, "is_polar": false, "nearest_neighbours_Å": {"Ti–Mn": 2.55, "Ti–In": 2.97}, "neighbours": {"Ti1": "4 Mn at 2.55 Å, 5 Ti (1 at 2.81 and 4 at 3.02 Å) and 4 In at 3.04 Å", "Ti2": "8 In (4 at 2.97 and 4 at 3.00 Å) and 4 Ti at 3.02 Å [cuboctahedron]", "Mn": "8 Ti at 2.55 Å and 4 Mn at 3.02 Å", "In1": "8 Ti at 3.00 Å and 4 In at 3.02 Å [cuboctahedron]", "In2": "8 Ti (4 at 2.97 and 4 at 3.04 Å) and 4 In at 3.02 Å [cuboctahedron]"}, "shortest_distances_of_other_pairs_Å": {"Mn–In": 3.56}, "lowest_mixture_of_other_formulas": [{"formula": "TiIn", "space_group": "P4/mmm", "share_of_atoms": 0.5, "formation_energy_eV_per_atom": -0.263, "structure_is_from": "the Materials Project"}, {"formula": "Ti2MnIn", "space_group": "F-43m", "share_of_atoms": 0.5, "formation_energy_eV_per_atom": -0.263, "structure_is_from": "the Materials Project"}], "energy_above_that_mixture_meV_per_atom": 49}, "structure": {"cell": {"a": 3.017, "c": 15.477}, "sites": [["Ti", "2g", 0, 0, 0.0907], ["Ti", "2g", 0, 0, 0.3635], ["Mn", "1c", 0.5, 0.5, 0], ["In", "1d", 0.5, 0.5, 0.5], ["In", "2h", 0.5, 0.5, 0.2303]], "relaxed_in": "r²SCAN", "before_relaxation": {"source": "a calculated one from the Alexandria database", "space_group": "P4/mmm", "cell": {"a": 3.02, "c": 15.591}, "sites": [["Ti", "2g", 0, 0, 0.0902], ["Ti", "2g", 0, 0, 0.3637], ["Mn", "1c", 0.5, 0.5, 0], ["In", "1d", 0.5, 0.5, 0.5], ["In", "2h", 0.5, 0.5, 0.2303]]}}, "notes_on_the_results": {"notes": ["The formation energy is relative to ω-Ti (lower in r²SCAN than its usual form), antiferromagnetic δ-Mn (lower in r²SCAN than its usual form) and tetragonal In."]}, "run_times": {"relaxation_and_ground_state": ["The learned potential PET-OMat, first guess at the structure, which DFT may not use (8 atoms): 8 s on 4 vCPUs (AMD EPYC).", "r²SCAN single point, 3 runs (8 atoms, spin-polarised): from 30 s (64 k-points) to 62 s (400 k-points, light settings) on 4 vCPUs (AMD EPYC), summing to 2.3 min.", "r²SCAN relaxation, 7 runs (spin-polarised): from 15 s (8 atoms, 288 k-points, 5 steps) to 60 s (16 atoms, 288 k-points, 9 steps) on 16 vCPUs, summing to 3.6 min.", "r²SCAN single point, 11 runs: from 9 s (8 atoms, 324 k-points, light settings) to 34 s (8 atoms, 676 k-points, spin-polarised) on 4 vCPUs (AMD EPYC), summing to 4.2 min.", "r²SCAN single point, 13 runs (16 atoms, spin-polarised): from 12 s to 27 s (both of those: 200 k-points, light settings) on 16 vCPUs (AMD EPYC), summing to 4.4 min.", "r²SCAN single point with band energies (16 atoms, 288 k-points, bands at 126 k-points, spin-polarised): 34 s on 16 vCPUs (AMD EPYC).", "Together these used 2.7 vCPU-hours."]}}